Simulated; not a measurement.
{"formula": "Ba3CaMg4", "space_group": "P4/mmm", "property": "Bader charges", "method": {"name": "r²SCAN, with Bader's analysis of the density", "program": "our DFT code", "known_error": "In our tests on over 100 crystals, our DFT code's and VASP's mean charges of an element differed by 0.01 e in the median, and by about 0.3 e at most, in perchlorates, where our DFT code's match a calculation with all the electrons."}, "notes": ["Sites are numbered by element in the order of the structure's list, and are given only where an element's atoms differ by 0.05 e or more.", "A Bader charge is not an oxidation state: in a salt it's usually smaller, and in an alloy it also counts how the atoms share the space.", "Our own script averages the atoms' charges, and gives any maximum of the density on a bond between two like atoms of a non-metal or metalloid to those atoms.", "Electrons between the atoms, as in an electride, count as an atom's unless the density has a maximum there."], "values": {"mean_charges_e": {"Ba": 0.89, "Ca": 1.19, "Mg": -0.97}, "charges_of_unlike_sites_e": {"Mg1": -0.89, "Mg2": -1.04}, "mean_basin_volumes_Å3": {"Ba": 36.4, "Ca": 19.4, "Mg": 46.2}}, "structure": {"cell": {"a": 4.268, "c": 17.198}, "sites": [["Ba", "1a", 0, 0, 0], ["Ba", "2g", 0, 0, 0.2628], ["Ca", "1b", 0, 0, 0.5], ["Mg", "2h", 0.5, 0.5, 0.1308], ["Mg", "2h", 0.5, 0.5, 0.3998]], "relaxed_in": "r²SCAN", "starting_structure": "a calculated one from the Alexandria database"}, "ground_state": {"method": "r²SCAN", "program": "our DFT code", "energy_above_hull_meV_per_atom": 33, "magnetic_order": "none"}, "run_times": {"this_property": ["Our DFT code, r²SCAN single point with Bader charges (8 atoms, 256 k-points): 18 s on 4 vCPUs (AMD EPYC)."]}}